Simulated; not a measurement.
{"formula": "La4Ir2Ag", "space_group": "R-3m", "property": "optical response and colour of a metal", "method": {"name": "r²SCAN+rVV10", "program": "dft", "known_error": "In our tests on 21 metals, its reflectance near 633 nm missed the measured one by 4 percentage points in the median, but by 19 to 28 in copper, TiN and AuAl₂, and in an earlier test by 38 in VN."}, "notes": ["The spectrum is that of independent particles, without local fields or spin–orbit coupling. The free electrons' damping isn't calculated, but taken as 0.1 eV. The transitions between bands are smeared by 0.1 eV, and their lifetimes, which would smooth peaks and dips, are left out.", "A reflectance is a flat surface's at normal incidence, and the colour is that of its mirror reflection in daylight. They and ε are means over polarisations. The film is free-standing and has that mean ε, and the sunlight is AM1.5G. The sphere is far smaller than the wavelength, and a value for a range is a mean over photon energy. The dip is the lowest clear local minimum from 390 to 750 nm, and its place is only rough.", "Local fields would change ε most for light polarised perpendicular to its layers. r²SCAN+rVV10 misplaces the f levels of La, so the transitions from or to them are unreliable.", "The lowest plasmon is taken as the first energy at which ε₁ rises through zero with an ε₂ under 2, or under 5 if that zero is sharp. The strongest peak of energy loss can lie far higher. Over 8 eV ε₁ often grazes zero, so the plasmon can be many eV wide, and another zero could have counted. Its energy hasn't been tested against measurement."], "caution": "The crystal's structure or ground state is in some doubt; see the notes after the results.", "values": {"unscreened_plasma_energy_of_free_electrons_eV": 2.92, "least_unscreened_plasma_energy_over_polarisations_eV": 2.65, "polarisation_of_plasmon_and_onset": "across c", "lowest_plasmon_eV": 11.53, "interband_onset_eV": null, "reflectance_percent": {"450 nm": 37, "550 nm": 44, "633 nm": 53, "650 nm": 54}, "permittivity_at_633_nm": {"ε1": -4.0, "ε2": 13}, "dip_in_reflectance": {"wavelength_nm": 430, "reflectance_percent": 36}, "interband_ε2": {"0.5 eV": 62, "0.75 eV": 41, "1 eV": 35, "1.25 eV": 30, "1.5 eV": 24, "2 eV": 12, "3 eV": 9.9, "5 eV": 6.5}, "plasmonic_quality_−ε1/ε2_at_633_nm": 0.31, "colour_CIELAB": {"L*": 73, "a*": 6, "b*": 9, "C*": 11}, "sunlight_absorbed_by_an_opaque_piece_percent": 45, "daylight_through_a_10_nm_film_percent": 40, "width_of_hyperbolic_range_eV": 0.0, "absorption_of_a_small_sphere_in_water_um2_per_um3": {"400 to 700 nm": 20, "700 to 1350 nm": 5.8}, "mean_interband_ε2_from_800_to_2500_nm": 36}, "structure": {"cell": {"a": 4.232, "c": 41.587}, "sites": [["La", "6c", 0, 0, 0.1236], ["La", "6c", 0, 0, 0.2825], ["Ir", "6c", 0, 0, 0.4217], ["Ag", "3a", 0, 0, 0]], "relaxed_in": "r²SCAN+rVV10", "starting_structure": "a calculated one from the Alexandria database"}, "ground_state": {"method": "r²SCAN+rVV10", "program": "dft", "energy_above_hull_meV_per_atom": 67, "magnetic_order": "none"}, "notes_on_the_results": {"notes": ["The free electrons' plasma energy is 2.92 eV (3.0 across c and 2.7 along c). The plasmon is given for light polarised across c, where the crystal conducts best. That polarisation's ε₁ first rises through zero at 0.93 eV, but with an ε₂ of 33 that is too damped to count as a plasmon. The lowest zero that is sharp, or has little loss, is the plasmon at 11.53 eV.", "Up to 8 eV, the mean ε₂ of the transitions between bands has local peaks of 15 at 3.4 eV and 5.0 at 6.8 eV. For light polarised across c, the ε₂ of the transitions between bands is already over 1 at 0.3 eV, the lowest energy that is looked at, so no onset is given. A clear window, in which it stays under 1 just above the plasmon, is looked for only where the plasmon lies under 5 eV.", "At 633 nm, by axis, ε is −5.6 + 14i across c and −0.71 + 11i along c. Depending on the polarisation, it reflects 57% across c and 45% along c, a contrast of 12 points.", "Between 0.5 and 5 eV, a small sphere of it in water absorbs with its most prominent peak at 2.72 eV, where its cross-section for each volume is 24 μm² per μm³ and ε is 0.56 + 9.1i for the polarisation that absorbs most. By 5 eV that cross-section has risen further, to 80. The sphere's plasmon needs ε₁ near −3.5 and a small ε₂.", "From 3.43 eV to 3.73 eV, ε₁ is negative for one polarisation and positive for another, and that is the widest of several such stretches. But to count as hyperbolic it has to be larger in size than ε₂ in both, and no such range is 0.05 eV wide. Within that stretch it comes nearest at 3.60 eV, where ε is −2.1 + 13i across c and 2.4 + 15i along c.", "The remaining notes are on the crystal's structure and ground state.", "Another structure of this formula, one built by analogy with a form of La₄Ir₂Tl, in space group Pnma, lies 57 meV per atom below the crystal."]}, "run_times": {"this_property": ["r²SCAN+rVV10 single point with independent-particle optics (7 atoms, 338 k-points, 169-point k-mesh for the optics, 166 bands, k·p interpolation between the k-points): 2.0 min on 4 vCPUs (Intel Xeon)."]}}